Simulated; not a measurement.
{"formula": "Cu2GaAlTe4", "space_group": "I-4", "property": "point defect", "of": {"defect": "Ga on Cu's site", "site": ["Cu", "2a", 0, 0, 0]}, "method": {"name": "r²SCAN+rVV10 supercell at one k-point, searched from several starting structures in PBEsol, corrected for its size, and set against HSE06's band edges", "program": "VASP 6.6.1, with our DFT code for the band edges and the permittivity, and pydefect 0.10.1 for the correction", "known_error": "This sort of defect wasn't checked systematically, but donors' levels deeper than 0.1 eV were 0.4 eV from measured ones on average, and anion vacancies' 0.6 eV; formation energies were 0.5 eV off for Schottky and Frenkel pairs, nearly all in halides, and a like calculation of neutral oxygen vacancies was 0.8 eV off."}, "notes": ["The remaining notes are on the crystal's structure and ground state.", "r²SCAN+rVV10 puts Cu's and Ag's filled d levels too high, so such a compound's gap is typically 0.6 to 1.1 eV too narrow, and can close.", "With spin–orbit coupling a gap in r²SCAN+rVV10 is usually too narrow, so it needn't be nearer the real one than the gap without."], "caution": "Some of these results are doubtful; see the notes after them.", "values": {"host_band_gap_eV": 1.59, "stable_charges": [2, 0], "further_charges_may_be_stable": true, "transition_levels": [{"charges": "+2/0", "above_valence_band_eV": 0.7, "below_conduction_band_eV": 0.89}], "formation_energy_with_fermi_level_at_valence_band_top_eV": {"+2": 0.11, "0": 1.51}, "formation_energy_with_fermi_level_in_mid_gap_eV": 1.51, "growth_for_these_energies": {"favours_the_defect": "most", "chemical_potentials_from_elements_at_0_K_eV": {"Ga": -0.41, "Cu": -0.02}, "in_equilibrium_with": ["solid CuAlTe₂ from the Materials Project", "solid GaTe from the Materials Project"]}, "opposite_growth": {"chemical_potentials_from_elements_at_0_K_eV": {"Ga": -1.02, "Cu": -0.06}, "in_equilibrium_with": ["solid CuAlTe₂ from the Materials Project", "solid Cu₂GaTe₃ from Alexandria"], "adds_to_formation_energy_eV": 0.58}}, "structure": {"cell": {"a": 6.009, "c": 11.95}, "sites": [["Cu", "2a", 0, 0, 0], ["Cu", "2c", 0, 0.5, 0.25], ["Ga", "2b", 0, 0, 0.5], ["Al", "2d", 0, 0.5, 0.75], ["Te", "8g", 0.2395, 0.2497, 0.1253]], "relaxed_in": "r²SCAN+rVV10", "starting_structure": "a calculated one from the Open Quantum Materials Database"}, "ground_state": {"method": "r²SCAN+rVV10", "program": "our DFT code", "energy_above_hull_meV_per_atom": 1, "magnetic_order": "none"}, "notes_on_the_results": {"notes": ["Charges from +2 to 0 were calculated, in a supercell of 48 atoms whose images lie 11.2 Å apart. There, at one mean-value k-point, away from Γ, VASP relaxed ten defect structures with PBEsol, and then, with r²SCAN+rVV10, the best at each charge that the defect held. A relaxation stops, often at its first step in the second functional, once it is predicted to gain under 4 meV more in the first or 8 meV in the second, and that gain is counted. One that runs out of steps may have up to 50 meV left. The size correction (after Kumagai and Oba) uses a static permittivity of 11.4 to 12.0 by axis. Of two sites it is on the one that is lowest at a charge of +2, by 0.01 eV in PBEsol. Its other charges were started only there, and on another site its levels may differ.", "Aligned by the mean electrostatic potential, HSE06's valence-band top lies 0.43 eV below r²SCAN+rVV10's, and its conduction-band bottom 0.18 eV above r²SCAN+rVV10's, whose gap is 0.98 eV with the supercell's settings. These values leave out spin–orbit coupling, which narrows the ground state's gap by 0.16 eV. Unless it is said below, a deep level stays put while those edges move, so its depth changes by that edge's shift.", "The level (+2/0) takes more than one electron at once (negative U), and there the charge +1 lies 0.14 eV higher with its electron self-trapped (and its self-interaction taken out).", "At a charge of +2, it has 4 Te at 2.64 Å, where Cu had 4 Te at 2.56 Å. At a charge of 0, it has 1 Cu at 2.67 Å, 3 Te at 2.78 to 2.92 Å, 1 Al at 2.84 Å and 1 Ga at 2.93 Å, where Cu had 4 Te at 2.56 Å (of which 1 Te is now 4.50 Å away), and lies 2.1 Å off the site.", "The following capture's numbers are only for information, and aren't settled, since one of its two states is never stable. At a charge of +1 the defect can capture a hole from the valence-band top, which frees 0.84 eV. The atoms then move, by 3.6 amu^½ Å in mass-weighted distance, and give 0.25 eV to phonons, so the emission peaks at 0.59 eV. Of that relaxation, 0.03 eV is the correction for the cell's size, mostly for the ions' polarisation beyond it. The motion and its forces are only those within the cell. By the forces that set off that motion, the phonons' mean energy is 19 meV, and so the Huang–Rhys factor is 14. That makes the band 0.16 eV wide at half its height in the cold, and 0.27 eV at 300 K. The two states' parabolas cross 0.34 eV up, which is the classical barrier to capture without light. Any error in HSE06's gap passes into these energies. This capture is at the level (+2/+1), 0.84 eV above the valence-band top and 0.75 eV below the conduction-band bottom. That isn't among the levels above, since the state at a charge of +1 misses being stable by 0.14 eV where it comes nearest. In that state the electron traps itself. 31% of its orbital is on one Ga, with 41% in all on four Te nearby. The Ga's 4 bonds to Te, of 2.64 Å, lengthen by 0.12 Å.", "No run was made at a negative charge, since the search stops where PBEsol shows no level of the defect's own for more electrons, so such a state isn't ruled out.", "With the Fermi level at the valence-band top, the formation energy is 0.95 eV at a charge of +1. By these runs that charge is never stable.", "At a charge of 0 it has moved so far that it is really an interstitial beside a vacancy. Only the nearest neighbours are listed, so longer bonds may be left out."]}, "run_times": {"this_property": ["Our DFT code, r²SCAN single point, 2 runs (8 atoms): 13 s (4×4×4 k-mesh) and 22 s (200 k-points) on 4 vCPUs.", "Our DFT code, r²SCAN single point with band energies, 3 runs (8 atoms): from 12 s (5×5×5 k-mesh, bands at 4 k-points) to 27 s (4×4×4 k-mesh, bands at 62 k-points) on 4 vCPUs (AMD EPYC), summing to 55 s.", "Our DFT code, HSE06 single point with band energies (8 atoms, 75 k-points, bands at 4 k-points): 96 s on 16 vCPUs (AMD EPYC).", "Our DFT code, r²SCAN DFPT Γ-point phonons, permittivity and Born charges with their ground state (8 atoms, 5×5×5 k-mesh, 8×8×8 k-mesh for the density and further k-points of its own for the field's response): 89 s on 16 vCPUs (AMD EPYC).", "pydefect, finite-size charge corrections, 15 runs: 2 to 3 s each on 4 vCPUs, summing to 35 s.", "Its runs, timed or not, include those on the perfect crystal, and any on an element, but not those behind its hull of competing phases."]}}